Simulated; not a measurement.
{"formula": "Ca2Rh4Sb3As", "space_group": "P-4m2", "property": "electric field gradients and quadrupole couplings", "method": {"name": "r²SCAN", "program": "dft", "known_error": "In our tests on 74 crystals, 83 quadrupole couplings of various elements lay typically 10% from the measured ones, and within 25% four times in five, though small ones can be far off."}, "notes": ["The gradients are for atoms at rest. Vzz is the tensor's principal value of largest size. A coupling is the size of eQVzz/h, for the isotope's tabulated quadrupole moment Q (Stone, IAEA, INDC(NDS)-0833, 2021). A site's number counts its element's sites in the structure's order.", "Spin–orbit coupling is left out, which can move the gradients at and beside Sb. In our tests it moved some heavy elements' by next to nothing, and Bi's in Bi₂Se₃ by over half."], "values": {"sites": {"Ca": {"Vzz_1e21_V_per_m2": 0.69, "asymmetry": 0.56, "isotope": "43Ca", "quadrupole_coupling_size_MHz": 0.677, "highest_NQR_line_MHz": 0.14}, "Rh1": {"Vzz_1e21_V_per_m2": -1.62, "asymmetry": 0.0}, "Rh2": {"Vzz_1e21_V_per_m2": -1.64, "asymmetry": 0.0}, "Rh3": {"Vzz_1e21_V_per_m2": -3.52, "asymmetry": 0.11}, "Sb1": {"Vzz_1e21_V_per_m2": -17.2, "asymmetry": 0.0, "isotope": "121Sb", "quadrupole_coupling_size_MHz": 226, "highest_NQR_line_MHz": 67.8}, "Sb2": {"Vzz_1e21_V_per_m2": -6.83, "asymmetry": 0.07, "isotope": "121Sb", "quadrupole_coupling_size_MHz": 89.6, "highest_NQR_line_MHz": 26.9}, "As": {"Vzz_1e21_V_per_m2": -9.81, "asymmetry": 0.0, "Vzz_axis": "along c", "isotope": "75As", "quadrupole_coupling_size_MHz": 73.7, "highest_NQR_line_MHz": 36.9}}}, "structure": {"cell": {"a": 4.408, "c": 10.551}, "sites": [["Ca", "2g", 0, 0.5, 0.2578], ["Rh", "1a", 0, 0, 0], ["Rh", "1b", 0.5, 0.5, 0], ["Rh", "2g", 0, 0.5, 0.6206], ["Sb", "1c", 0.5, 0.5, 0.5], ["Sb", "2g", 0, 0.5, 0.8644], ["As", "1d", 0, 0, 0.5]], "relaxed_in": "r²SCAN", "starting_structure": "a calculated one from the Alexandria database"}, "ground_state": {"method": "r²SCAN", "program": "dft", "energy_above_hull_meV_per_atom": 64, "magnetic_order": "none"}, "notes_on_the_results": {"notes": ["By Löwdin's projections, As's p orbital along the axis of Vzz holds 1.33 electrons, and the two across it 1.12 each on average. These counts move charge from anions to cations, so they compare only between sites with like neighbours, and to about 0.03 electron. In our tests such counts followed large changes of a gradient, but not always those of about 10%.", "At Ca, Rh1, Rh2, Rh3, Sb1 and Sb2, a coarser mesh of k-points may change the gradient by up to a quarter, or by 0.04 × 10²¹ V/m² where it is small."]}, "run_times": {"this_property": ["r²SCAN single point with electric field gradients, 2 runs (10 atoms): 11 s (968 k-points) and 26 s (1,960 k-points) on 16 vCPUs (AMD EPYC).", "r²SCAN single point (10 atoms, 432 k-points): 51 s on 4 vCPUs (AMD EPYC).", "Together these used 13 vCPU-minutes."]}}